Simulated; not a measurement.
{"property": "how strain changes a hop's barrier", "host": "wurtzite GaN", "formula": "GaN", "defect": "an interstitial Ni", "symbol": "Ni_i", "method": "Plane-wave PAW DFT, in a supercell of 156 sites with one k-point away from Γ, Gaussian smearing of 0.01 eV and no symmetry, at 0 K and without vibrations, dispersion or spin–orbit coupling. The starts are the lowest form and the highest saddle of the lowest path for long-range travel that a search with elastic bands had found in r²SCAN, without strain and with an older build. r²SCAN relaxed the atoms to 0.005 eV/Å without strain, and to 0.01 at each strain of the series. The saddle, to twice those forces, came from a minimum-mode search that tested its curvature and order once but not its ends, and was mostly followed by relaxations across that mode and our own Newton steps along it. HSE06 and PBEsol each moved the atoms again, without strain. Each method has its own lattice and elastic constants, and its cutoff's middle is 570 eV in r²SCAN, 510 eV in HSE06 and 510 eV in PBEsol. Each relaxed cell was searched for lower electronic states, with an open shell's net spin held. A strained one starts from the unstrained structure and magnetic order, so another form may come lower under strain. Dipoles come from the stress less the perfect supercell's, averaged over the defect's own symmetry. Charged formation energies have Kumagai and Oba's correction, with r²SCAN's static permittivity and its slope in the strain. Their dipoles take the band edge's own slope, in place of the program's estimated offset. A barrier is a plain difference of energies.", "known_error": "This kind missed its check against measurements. The main methods missed five measured migration volumes, all small, by 93% of their mean size on average. Only one was in a host with a gap, germanium, where r²SCAN has the right sign but over twice the size. No saddle's anisotropy was checked. A migration volume can depend on the supercell's size, mostly in oxides and Ge. In r²SCAN a larger supercell changed 13 of 77 migration volumes by over 10% and 0.5 Å³, with a median of 19% among those. Ten of them were among the 32 in oxides, and two among the five in Ge.", "definitions": "Strain and stress are positive in tension. The conventional cell's a lies along x and its b in the plane of x and y, and tensors are listed as xx, yy, zz, yz, xz and xy. The elastic dipole is minus the formation energy's slope in the strain, with the atoms' chemical potentials fixed. The relaxation volume is that energy's slope in the pressure, where 1 Å³ is 6.24 meV/GPa. It's the crystal's change of volume at a fixed number of sites. An atom's listed neighbours are only its nearest, and may leave out bonds that are over about a tenth longer. A charged defect's values depend on where its electrons go, and have the Fermi level tied to the valence band's top unless they name the conduction band. Where a strain splits either edge, dipoles and slopes take its mean. The barrier is the saddle's energy over the lowest form's, which needn't lie beside it, and leaves out the defect's formation. The migration dipole is the saddle's less the mean over the lowest form's orientations, and a positive migration volume means that pressure raises the barrier. Under biaxial strain the crystal is a film on the named plane with a free face, and under uniaxial stress a bar along the named direction with free sides, both by linear elasticity. Slopes are for the printed orientation under each equivalent plane or direction. The series takes at each sign the one that lowers the energy most, as if the defect could turn, and does so for the form and the saddle separately, so it gives the easiest copy of this hop, which needn't be enough for long-range travel. The barrier's slopes hold only while a strain splits the lowest form's orientations by less than kT.", "notes": ["Another path's top lay within 0.15 eV of this saddle, and could come lower under strain.", "This charge needn't be the stable one at a given Fermi level.", "Without strain, one such path runs only within one plane, or any equivalent one, and the search found none as low that spreads further.", "All the methods share a supercell and k-point that needn't have the host's symmetry. Where an unpaired electron has nearly equal orbitals to choose from, that can pick one or turn the dipole.", "At a biaxial strain of -2% in r²SCAN, the saddle may have changed its form, as an atom moved 0.21 Å and its energy is 27 meV lower than the stresses account for."], "host_crystal": {"space_group": "P6_3mc", "a_b_c_Å": {"r²SCAN": [3.184, 3.184, 5.184], "HSE06": [3.185, 3.185, 5.178], "PBEsol": [3.183, 3.183, 5.185]}, "volume_per_atom_Å3": {"r²SCAN": 11.38, "HSE06": 11.37, "PBEsol": 11.37}, "bulk_modulus_GPa": {"r²SCAN": 196, "HSE06": 199, "PBEsol": 189}, "elastic_constants_in_r²SCAN_GPa": {"C11": 362, "C12": 133, "C13": 94, "C33": 400, "C44": 98, "C66": 115}, "band_gap_eV": {"r²SCAN": 2.37, "HSE06": 3.22, "PBEsol": 1.89}, "gap_under_pressure_meV_per_GPa": {"r²SCAN": 35.7, "HSE06": 38.6, "PBEsol": 34.9}}, "lowest_form": {"charge": 2, "net_spin_μB": 2, "structure_in_r²SCAN": {"point_group_within_0.04_Å": "3m", "in_words": "One Ni lies between the sites, with 3 N at 2.08 Å, 3 Ga at 2.28 Å, 3 N at 2.33 to 2.34 Å and 3 Ga at 2.62 Å. The largest moments, in μB, are 1.39 on Ni.", "nearest_atoms_Å": ["Ni 0.00 0.00 0.00", "N -1.56 -0.90 1.04", "N 1.56 -0.90 1.04", "N 0.00 1.80 1.04", "Ga -1.78 -1.02 -1.00", "Ga 1.78 -1.02 -1.00", "Ga 0.00 2.05 -1.00", "N 0.00 -1.80 -1.48", "N 1.57 0.91 -1.48", "N -1.57 0.91 -1.48", "Ga 0.00 -1.92 1.78", "Ga -1.66 0.96 1.78", "Ga 1.67 0.96 1.78"]}, "Bader_charges_and_volumes_in_r²SCAN": "Ni +0.88 e and 8.3 Å³; the perfect host's Ga +1.67 e and 9.2 Å³; the perfect host's N -1.67 e and 13.6 Å³", "elastic_dipole_eV": {"r²SCAN": [16.1, 16.1, 6.3, 0.0, 0.0, 0.0], "HSE06": [15.5, 15.5, 5.5, 0.0, 0.0, 0.0], "PBEsol": [15.5, 15.5, 6.1, 0.0, 0.0, 0.0]}, "relaxation_volume_Å3": {"r²SCAN": 10.5, "HSE06": 9.8, "PBEsol": 10.5}, "relaxation_volume_with_the_Fermi_level_at_the_conduction_band_Å3": {"r²SCAN": 21.9, "HSE06": 22.1, "PBEsol": 21.7}}, "saddle": {"charge": 2, "net_spin_μB": 2, "structure_in_r²SCAN": {"point_group_within_0.04_Å": "m", "in_words": "One Ni lies between the sites, with 2 N at 1.73 to 1.79 Å and 2 Ga at 2.19 to 2.27 Å. One Ga lies between the sites, with 2 N at 1.86 Å, 1 Ni at 2.19 Å, 2 N at 2.21 to 2.22 Å and 2 Ga at 2.64 Å. A site of Ga, which in the perfect crystal has 4 neighbours at a mean 1.95 Å, is empty, with 4 N at 2.04 to 2.20 Å from its middle. The host's other largest moves are Ga by 0.36 Å. The largest moments, in μB, are 1.14 on Ni, 0.39 on N and 0.20 on N.", "nearest_atoms_Å": ["Ga 0.00 0.55 -0.88", "Ni 0.00 -0.79 0.86", "N 0.00 0.27 2.22", "N 0.00 -1.66 -0.71", "N -1.71 1.27 -0.76", "N 1.71 1.27 -0.76", "N 0.00 0.29 -3.08", "Ga 0.00 -1.85 2.86", "Ga -1.75 1.26 -2.73", "Ga 1.75 1.26 -2.73"]}, "Bader_charges_and_volumes_in_r²SCAN": "Ni +0.62 e and 11.1 Å³; Ga +1.54 e and 9.3 Å³", "elastic_dipole_eV": {"r²SCAN": [20.4, 24.9, 20.1, -4.3, 0.0, 0.0], "HSE06": [20.3, 23.5, 21.0, -3.6, 0.0, 0.0], "PBEsol": [18.6, 24.3, 19.2, -4.6, 0.0, 0.0]}, "relaxation_volume_Å3": {"r²SCAN": 17.8, "HSE06": 17.4, "PBEsol": 17.6}, "relaxation_volume_with_the_Fermi_level_at_the_conduction_band_Å3": {"r²SCAN": 29.2, "HSE06": 29.8, "PBEsol": 28.8}}, "hop": {"largest_moves_between_its_ends": "Ni by (3.2, 0.0, 0.0) Å", "barrier_eV": {"r²SCAN": 1.55, "HSE06": 1.82, "PBEsol": 1.14}, "migration_dipole_eV": {"r²SCAN": [4.3, 8.8, 13.9, -4.3, 0.0, 0.0], "HSE06": [4.8, 8.1, 15.5, -3.6, 0.0, 0.0], "PBEsol": [3.2, 8.8, 13.1, -4.6, 0.0, 0.0]}, "migration_volume_Å3": {"r²SCAN": 7.3, "HSE06": 7.7, "PBEsol": 7.1}, "slopes_of_the_barrier": {"meV_per_%_of_biaxial_strain": {"(0 0 1)": {"r²SCAN": -65, "HSE06": -55, "PBEsol": -56}}, "meV_per_%_of_strain_under_uniaxial_stress": {"[1 0 0]": {"r²SCAN": 8, "HSE06": 3, "PBEsol": 19}, "[1 1 0], [0 1 0]": {"r²SCAN": -37, "HSE06": -29, "PBEsol": -38}}}, "classical_rates_with_an_assumed_prefactor_of_1e13_per_s": {"at_400_°C": {"log10_of_hops_per_s": {"r²SCAN": 1.4, "HSE06": -0.6, "PBEsol": 4.4}, "factor_at_1_GPa_of_pressure": {"r²SCAN": 0.45, "HSE06": 0.44, "PBEsol": 0.47}, "range_of_the_methods_in_decades": 5.1}, "at_1000_°C": {"log10_of_hops_per_s": {"r²SCAN": 6.9, "HSE06": 5.8, "PBEsol": 8.5}, "factor_at_1_GPa_of_pressure": {"r²SCAN": 0.66, "HSE06": 0.65, "PBEsol": 0.67}, "range_of_the_methods_in_decades": 2.7}}}, "agreement_of_the_methods": "Each of the defect's volumes and slopes has 3 methods. Of the 8 that aren't close to zero, they agree on every sign, and their range is a median 7% of the largest size.", "series_in_r²SCAN": {"hydrostatic_pressure": {"volume_change_%": [-1.5, 0.0, 1.5], "pressure_GPa": [3.05, 0.0, -2.84], "lowest_form": {"mean_distance_from_Ni_to_its_4_nearest_N_Å": [2.135, 2.143, 2.152]}, "saddle": {"mean_distance_from_Ni_to_its_2_nearest_N_Å": [1.756, 1.76, 1.764]}, "barrier_eV": [1.688, 1.552, 1.419]}, "biaxial_strain_on_(0 0 1)": {"strain_%": [-2.0, -1.0, 0.0, 1.0, 2.0], "stress_GPa": [-9.67, -4.67, 0.0, 4.32, 8.31], "volume_change_per_unit_strain": 1.53, "lowest_form": {"mean_distance_from_Ni_to_its_4_nearest_N_Å": [2.118, 2.131, 2.143, 2.156, 2.17]}, "saddle": {"mean_distance_from_Ni_to_its_2_nearest_N_Å": [1.817, 1.764, 1.76, 1.758, 1.758]}, "barrier_eV": [1.584, 1.606, 1.552, 1.476, 1.376]}, "uniaxial_stress_along_[1 0 0]_unless_another_is_named": {"strain_%": [-1.0, 0.0, 1.0], "stress_GPa": [-3.1, 0.0, 2.98], "volume_change_per_unit_strain": 0.52, "lowest_form": {"mean_distance_from_Ni_to_its_4_nearest_N_Å": [2.147, 2.143, 2.14]}, "saddle": {"direction": ["[1 0 0]", null, "[1 1 0]"], "mean_distance_from_Ni_to_its_2_nearest_N_Å": [1.76, 1.76, 1.759]}, "barrier_eV": [1.542, 1.552, 1.514]}}, "run_times": ["r²SCAN relaxation and search for lower states of the perfect supercell, in the DFT code (156 atoms): 181 s on 8 vCPUs (AMD EPYC).", "r²SCAN relaxation and search for lower states, in the DFT code (157 atoms): 220 s on 8 vCPUs (AMD EPYC).", "r²SCAN relaxations and searches for lower states under strain of the perfect supercell, in the DFT code, 4 runs (156 atoms): 207 to 513 s each on 8 vCPUs (AMD EPYC).", "r²SCAN relaxations and searches for lower states under strain, in the DFT code (157 atoms): 1,829 s on 8 vCPUs (AMD EPYC).", "r²SCAN saddle search and search for lower states, in the DFT code (157 atoms): 2,304 s on 8 vCPUs (AMD EPYC).", "r²SCAN saddle searches and searches for lower states under strain, in the DFT code (157 atoms): 2,593 s on 8 vCPUs (AMD EPYC).", "HSE06 relaxation and search for lower states of the perfect supercell, in the DFT code (156 atoms): 30 s on one H200.", "HSE06 relaxation and search for lower states, in the DFT code (157 atoms): 28 s on one H200.", "HSE06 saddle search and search for lower states, in the DFT code (157 atoms): 386 s on one H200.", "PBEsol relaxation and search for lower states of the perfect supercell, in the DFT code (156 atoms): 77 s on 8 vCPUs (AMD EPYC).", "PBEsol relaxation and search for lower states, in the DFT code (157 atoms): 149 s on 8 vCPUs (AMD EPYC).", "PBEsol saddle search and search for lower states, in the DFT code (157 atoms): 201 s on 8 vCPUs (AMD EPYC)."]}